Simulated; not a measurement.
{"formula": "MgScAlO4", "space_group": "Imma", "property": "effective masses", "method": {"name": "r²SCAN without spin–orbit coupling or phonons, as the bare bands' conductivity masses, averaged over each edge's carriers at 300 K", "program": "The DFT code and BoltzTraP2 26.3.1", "known_error": "In our tests against HSE06 with spin–orbit coupling, r²SCAN's mean masses were 8% off for the electrons of 12 semiconductors and 13% off for the holes of nine, which were mostly too light."}, "notes": ["A carrier's mass is the harmonic mean over directions.", "The distance to the next band is the least at one k-point, among the states within 0.1 eV of the edge.", "The remaining notes are on the crystal's structure and ground state.", "The gap in r²SCAN is typically 20 to 30% too narrow, by our tests."], "caution": "The crystal's structure or ground state is in some doubt; see the notes after the results.", "structure": {"cell": {"a": 5.868, "b": 5.998, "c": 8.345}, "sites": [["Mg", "4c", 0.25, 0.25, 0.25], ["Sc", "4a", 0, 0, 0], ["Al", "4e", 0, 0.25, 0.6284], ["O", "8h", 0, 0, 0.7498], ["O", "8i", 0.2498, 0.25, 1.0001]], "relaxed_in": "r²SCAN", "starting_structure": "a calculated one from the Alexandria database"}, "values": {"electron_mass_mₑ": 1.1, "electron_masses_by_direction_mₑ": {"along b": 0.72, "along a": 0.99, "along c": 2.2}, "electron_density_of_states_mass_mₑ": 1.1, "effective_density_of_conduction_states_at_300_K_per_cm3": 2.9e+19, "conduction_bottom_at": "Γ", "distance_to_the_next_conduction_band_eV": 0.67, "hole_mass_mₑ": 2.0, "hole_masses_by_direction_mₑ": {"along a": 0.88, "along c": 3.3, "along b": 19}, "hole_density_of_states_mass_mₑ": 3.5, "effective_density_of_valence_states_at_300_K_per_cm3": 1.6e+20, "valence_top_at": "Γ", "distance_to_the_next_valence_band_eV": 0.05}, "ground_state": {"method": "r²SCAN", "program": "dft", "energy_above_hull_meV_per_atom": 78, "magnetic_order": "none"}, "notes_on_the_results": {"notes": ["The remaining notes are on the crystal's structure and ground state.", "Another structure of this formula, one from the Materials Project in space group R3m, lies 24 meV per atom below the crystal."]}, "run_times": {"this_property": ["r²SCAN single point with band energies, 2 runs (14 atoms, 4×4×4 k-mesh): 6 s (bands at 6 k-points) and 11 s (bands at 64 k-points) on 4 vCPUs (AMD EPYC).", "r²SCAN single point with band energies, 4 runs (14 atoms, 4×4×4 k-mesh): from 7 s (bands at 253 k-points) to 12 s (bands at 320 k-points) on 16 vCPUs (AMD EPYC), summing to 38 s.", "BoltzTraP2, band interpolation and Boltzmann transport (14 atoms, 5 bands, 571 irreducible k-points): 28 s on 4 vCPUs (AMD EPYC).", "Together these used 13 vCPU-minutes."]}}